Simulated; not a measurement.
{"formula": "Lu2Si2O7", "space_group": "P4_32_12", "property": "vacancy", "of": {"defect": "Lu vacancy", "charge": 0}, "method": {"name": "r²SCAN supercell, relaxed in a fixed cell", "program": "dft", "known_error": "In 25 pure metals the vacancy's energy was 0.3 eV from the measured one on average and up to 1.1 eV off, and five vacancies other than O's in compounds with a gap were 0.2 to 1.1 eV too low; no alloy or metallic compound was checked, and of magnetic compounds only two oxides, whose O vacancies were 0.3 and 0.9 eV too high."}, "notes": ["It is in a supercell of 88 atoms that repeats every 9.3 Å.", "In the compound the chemical potential of Lu is at most its element's, and wherever it is lower, the vacancy costs less by as much.", "Only the neutral defect was calculated, though in a crystal with a gap a charged one may cost less.", "The remaining notes are on the crystal's structure and ground state.", "A real form can lie above another if it is made at high pressure or temperature. DFT can also misrank two forms, as r²SCAN puts rutile above anatase, and hcp Co above bcc.", "The gap in r²SCAN is typically 20 to 30% too narrow, by our tests."], "caution": "Some of these results are doubtful; see the notes after them.", "values": {"formation_energy_with_its_atom_put_in_its_element_eV": 15.06, "the_same_with_no_atom_moved_eV": 16.56, "element_as": "hcp Lu (space group P6_3/mmc, ferromagnetic in r²SCAN, unlike the real metal; the moments lower that metal by about 25 meV per Lu atom)", "change_of_net_moment_muB": 1.0}, "structure": {"cell": {"a": 6.556, "c": 11.953}, "sites": [["Lu", "8b", 0.1247, 0.3523, 0.3841], ["Si", "8b", 0.0987, 0.1528, 0.8721], ["O", "4a", 0.185, 0.185, 0], ["O", "8b", 0.0286, 0.0684, 0.6248], ["O", "8b", 0.0535, 0.6649, 0.3238], ["O", "8b", 0.1385, 0.3058, 0.2017]], "relaxed_in": "r²SCAN", "starting_structure": "a measured one from the Crystallography Open Database"}, "ground_state": {"method": "r²SCAN", "program": "dft", "energy_above_hull_meV_per_atom": 9, "magnetic_order": "none"}, "notes_on_the_results": {"notes": ["Those differ slightly, which adds to the error of any difference between the runs, and can by itself fail a check.", "Relaxing moves the nearest atoms: 7 O by between 0.23 Å inwards and 0.22 Å outwards. That counts only the distance from the site, and the whole move is up to 1.02 Å. The distances that shorten by 0.4 Å or more, to under 3.6 Å, are 1 O–O from 2.93 to 1.49 Å, 1 Lu–O from 4.09 to 3.45 Å, 1 O–Si from 3.72 to 2.68 Å, 1 O–Si from 3.56 to 2.70 Å, 1 O–Si from 3.69 to 3.25 Å, 1 O–O from 3.48 to 2.71 Å and 3 more, which may include new bonds.", "The crystal's gap in r²SCAN is 5.88 eV, and the vacancy leaves 2.0 electrons in it, about 0.4 eV above the valence band, and 1.0 empty states in it, about 0.7 eV above the valence band, and 2.0 empty states in it, about 4.1 eV above the valence band. Further filled levels lie up to about 0.3 eV above the valence band.", "Many real oxides, nitrides and halides trap a hole on one or two anions beside a cation's vacancy, and a functional without exact exchange tends to spread it. So such a vacancy's empty levels may lie much deeper in the gap, and nothing here shows that it is a shallow acceptor.", "A learned potential (PET-OMat) gave DFT its first guess. It also pushed the atoms around this vacancy to look for other minima, and the lowest that it reached in that way led DFT to a higher form. Eight further starting structures for DFT had a new bond between two of the vacancy's anions, or one anion moved into the empty site. One of the second kind gave the lowest form. Also relaxed: the same site from a starting structure with bonded anions, 0.12 eV higher (its largest move is O's 0.94 Å, its shortest new contact is O–O at 1.48 Å and its highest filled level lies about 0.6 eV above the valence band); the same site from its first guess, 0.21 eV higher (its largest move is O's 0.32 Å); the same site from a pushed guess, 0.43 eV higher (its largest move is O's 1.16 Å, its shortest new contact is O–O at 1.48 Å and its highest filled level lies about 0.3 eV above the valence band); the same site from a starting structure with an anion in the empty site, 0.69 eV higher; the same site from a starting structure with an anion in the empty site, 1.68 eV higher; the same site from a starting structure with bonded anions, 1.73 eV higher; the same site from a starting structure with bonded anions, 1.85 eV higher.", "The remaining notes are on the crystal's structure and ground state.", "The crystal lies 9 meV per atom above another structure of this formula, a measured one (COD 8100597) in space group C2/m."]}, "run_times": {"this_property": ["The learned potential PET-OMat, relaxations of a supercell with a vacancy (87 atoms, 1 defect position): 2.3 min on 16 vCPUs (AMD EPYC).", "r²SCAN relaxation in a fixed cell, 23 runs (8 k-points): from 28 s (88 atoms, 6 steps) to 7.0 min (87 atoms, spin-polarised, 10 steps) on 16 vCPUs, summing to 43 min.", "r²SCAN single point, 28 runs (87 atoms, spin-polarised): from 25 s to 3.2 min (both of those: 8 k-points) on 16 vCPUs, summing to 29 min.", "r²SCAN single point, 2 runs (44 atoms): 47 s (16 k-points) and 89 s (54 k-points) on 4 vCPUs (Intel Xeon).", "r²SCAN single point, 4 runs (87 atoms, 8 k-points, spin-polarised): 2.1 to 7.0 min each on 16 vCPUs, summing to 15 min.", "Together these used 24 vCPU-hours.", "Its runs, timed or not, include those on the perfect crystal, but not any shared ones behind its element's energy."]}}